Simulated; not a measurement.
{"formula": "Mg2Zr", "space_group": "I4/mmm", "property": "altermagnetism and spin splitting", "method": {"name": "r²SCAN", "program": "dft", "known_error": "Its classing of a given order agreed with a second analysis for all 137 antiferromagnets in our tests, so it is as sure as the calculated order and structure."}, "notes": ["The remaining notes are on the crystal's structure and ground state.", "r²SCAN can give a metal moments that are too large, or that the real one lacks, and can choose the wrong order."], "caution": "The crystal's structure or ground state is in some doubt; see the notes after the results.", "values": {"is_altermagnet": false, "largest_spin_moment_within_a_sphere_μB": 0.51}, "structure": {"cell": {"a": 3.187, "c": 13.158}, "sites": [["Mg", "4e", 0, 0, 0.3319], ["Zr", "2a", 0, 0, 0]], "relaxed_in": "r²SCAN", "starting_structure": "a calculated one from the Alexandria database"}, "ground_state": {"method": "r²SCAN", "program": "dft", "energy_above_hull_meV_per_atom": 12, "magnetic_order": "antiferromagnetic"}, "notes_on_the_results": {"notes": ["In the calculated order, spins are opposed in 1/4 of the Zr–Zr pairs at 3.19 Å and in half at 4.51 Å. The real crystal's pattern can be another.", "It isn't an altermagnet, since a translation takes one spin's atoms to the other's, which makes the two spins' bands the same at every k-point. None of the orders that were searched is one.", "The remaining notes are on the crystal's structure and ground state.", "In its magnetic order, a distortion strains the crystal by up to 0.5% and shifts atoms by up to 0.03 Å, which is averaged out in the structure that is given."]}}